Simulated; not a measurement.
{"formula": "Y5Ru", "space_group": "P4/mmm", "property": "magnetic ground state among collinear orders", "method": {"name": "r²SCAN", "program": "dft", "known_error": "On metals with no moment on V to Ni or in an f shell in our tests, it told rightly whether a magnet has a net moment or is an antiferromagnet in 4 of 7, gave moments to 7 of 18 that have no magnetic order, and made weak magnets' moments several times too large. Its competing phases and elements may have used any of our builds. Put on one zero, their energies agreed within 0.13 meV per atom in nine of ten, but about one magnetic run in fifty ended in another state."}, "notes": ["The moments are spins alone, and a site's is that within a sphere whose radius is about 0.4 of its atom's shortest bond.", "A label such as Y3 counts that element's sites, in the structure's order."], "caution": "Some of these results are doubtful; see the notes after them.", "structure": {"cell": {"a": 3.507, "c": 14.148}, "sites": [["Y", "1a", 0, 0, 0], ["Y", "2g", 0, 0, 0.3859], ["Y", "2h", 0.5, 0.5, 0.179], ["Ru", "1d", 0.5, 0.5, 0.5]], "relaxed_in": "r²SCAN", "starting_structure": "a calculated one from the Alexandria database"}, "values": {"magnetic_order": "antiferromagnetic", "kind_of_order_is_decided_in_this_method": true, "net_moment_μB_per_formula_unit": 0.0, "site_moments_μB": {"Y3": [0.47, -0.47]}, "list_of_orders": [{"order": "the ground state's order (spins opposed in all of the Y3–Y3 pairs at 5.32 Å)", "energy_meV_per_magnetic_atom": -4.8}, {"order": "no moments", "energy_meV_per_magnetic_atom": 0}]}, "ground_state": {"method": "r²SCAN", "program": "dft", "energy_above_hull_meV_per_atom": 101}, "notes_on_the_results": {"notes": ["By their coarse meshes of k-points, the list's energies can be several meV off.", "Spins are parallel out to 4.96 Å, and opposed in all of the Y3–Y3 pairs at 5.07 Å and in all at 6.16 Å. The spins form alternating (001) layers, 5.1 to 9.1 Å apart. DFT often gives a metal weak moments that the real one lacks, so this one's may not be real.", "This is the lowest state found from 15 collinear starts. The list's distances and energies, per magnetic atom, are from rougher runs with fewer k-points, on the structure relaxed from parallel spins. With the two compared states relaxed and with the full k-points, this state lies 20 meV per magnetic atom below the state without moments. The atoms that count as magnetic here are 2/5 of the Y.", "This order ends lower than in the list, after a relaxation that strains the crystal by up to 2.1% and shifts atoms by up to 0.07 Å."]}}